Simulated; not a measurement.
{"formula": "Hg(NH2)Cl", "space_group": "Pmma", "property": "lattice thermal conductivity", "of": {"temperature_K": 300}, "method": {"name": "the phonons' Boltzmann equation with three-phonon, four-phonon and isotope scattering, and wave-like tunnelling between branches, on forces from r²SCAN+rVV10", "program": "The DFT code, and phono3py 4.13, with our own scripts for the force constants, the four-phonon rates and the isotopes' scattering", "known_error": "In our test of r²SCAN+rVV10 near 300 K on 14 crystals of layers or chains, and none of molecules, it was typically a factor of 1.4 from the measured value, and mostly too high. None of those was a metal or a magnet, or held hydrogen. Our first tests had four-phonon rates from the quartic constants alone. With this record's method, on r²SCAN's or r²SCAN+rVV10's forces from the DFT code, 68 crystals' conductivities near 300 K lay a median of 12% above their measured values, and missed them by a factor of 1.3 on average. Most of those have no molecular ion."}, "notes": ["The crystal is taken as perfectly ordered, and any mixing of its elements on one kind of site, as in a solid solution, would usually lower the conductivity, and greatly if their masses differ widely.", "The conductivity is a mean over directions, for the perfect lattice as it is at 0 K, whether or not that survives to this temperature.", "The force constants were fitted to the forces in 128 randomly displaced supercells, with Born charges found by perturbation theory with r²SCAN.", "Across weak bonds the value is the least sure: in three layered crystals, other random supercells moved it by 11 to 24%, and the ratio of the best direction to the worst by up to 37%.", "The strongest bonds set the cubic forces' share, which says little of a loosely held atom.", "The carriers' medians are weighted by the heat that each mode carries, and that of the free path needn't be the product of the other two. These medians follow whichever modes still carry the heat, so more scattering can raise them.", "The carriers' speed along a direction is only its part that way, and the figures that name no direction are of the mean.", "Branches are counted from the lowest at each wavevector.", "The phonons' mesh has 1,001 wavevectors, and a listed mode's share of the heat is that of all its equivalent wavevectors together. The modes nearest Γ also stand for the longer waves that the mesh misses, so their shares, and those of the lowest frequencies, depend on the mesh. The four-phonon rates are sampled at random, so the lifetime and share of a mode that is scattered mostly that way can be far off.", "Tunnelling between branches is in the conductivity, and is left out of the shares of the heat and of the medians.", "Hydrogen's zero-point motion is large, and its effect on the force constants is left out. In our test, r²SCAN gave LiH 1.5 times its measured conductivity, and NaH 3 times a pressed pellet's.", "Wavevectors q are in the reciprocal axes of the conventional cell.", "The values leave out spin–orbit coupling.", "The remaining notes are on the crystal's structure and ground state.", "The gap in r²SCAN+rVV10 is typically 20 to 30% too narrow, by our tests."], "caution": "Some of these results are doubtful; see the notes after them.", "structure": {"cell": {"a": 6.742, "b": 4.363, "c": 5.079}, "sites": [["Hg", "2a", 0, 0, 0], ["N", "2e", 0.25, 0, 0.2395], ["H", "4k", 0.25, 0.1875, 0.3613], ["Cl", "2f", 0.25, 0.5, 0.7226]], "relaxed_in": "r²SCAN+rVV10", "starting_structure": "a calculated one from the Materials Project"}, "values": {"conductivity_W_per_m_K": 2.0, "conductivity_by_axis_W_per_m_K": {"a": 3.6, "b": 1.1, "c": 1.2}, "isotopically_pure_conductivity_W_per_m_K": 2.0, "conductivity_in_100_nm_grains_W_per_m_K": 1.7, "conductivity_by_axis_within_one_100_nm_grain_W_per_m_K": {"a": 3.2, "b": 0.89, "c": 1.0}, "frequency_below_which_heat_is_carried_in_100_nm_grains_cm-1": {"50%": 58, "90%": 130}, "percent_of_heat_by_the_lowest_three_branches_in_100_nm_grains": 45, "lattice_thermal_diffusivity_mm2_per_s": 1.2, "isochoric_heat_capacity_MJ_per_m3_K": 1.63, "heat_carriers": {"median_free_path_nm": 9.8, "median_speed_km_per_s": 2.0, "median_lifetime_ps": 4.3, "percent_of_heat_capacity_that_carries_half_the_heat": 3.8}, "heat_carriers_along_the_best_direction": {"median_speed_km_per_s": 2.3, "median_lifetime_ps": 3.7, "percent_of_heat_capacity_that_carries_half_the_heat": 2.7}, "heat_carriers_along_the_worst_direction": {"median_speed_km_per_s": 1.1, "median_lifetime_ps": 7.1, "percent_of_heat_capacity_that_carries_half_the_heat": 0.79}, "frequency_below_which_heat_is_carried_cm-1": {"50%": 47, "90%": 124}, "percent_of_heat_by_frequency_cm-1": {"0 to 20": 14, "20 to 40": 33, "40 to 60": 13, "60 to 80": 14, "80 to 100": 9, "100 to 120": 6, "120 to 140": 4, "140 to 160": 2, "160 to 180": 0, "over 180": 5}, "percent_of_heat_by_branch": {"1": 17, "2": 20, "3": 12, "4": 3, "5": 22, "6": 1, "7 to 30": 25}, "modes_that_carry_the_most_heat": [{"branch": 3, "at": "q = (0, 0, 1/11)", "equivalent_wavevectors": 2, "frequency_cm-1": 17, "speed_km_per_s": 2.7, "lifetime_ps": 43, "percent_of_heat": 1.7}, {"branch": 3, "at": "q = (0, 1/13, 0)", "equivalent_wavevectors": 2, "frequency_cm-1": 17, "speed_km_per_s": 2.8, "lifetime_ps": 38, "percent_of_heat": 1.5}, {"branch": 3, "at": "q = (1/7, 0, 0)", "equivalent_wavevectors": 2, "frequency_cm-1": 27, "speed_km_per_s": 3.6, "lifetime_ps": 16, "percent_of_heat": 1.4}, {"branch": 2, "at": "q = (1/7, 1/13, 1/11)", "equivalent_wavevectors": 8, "frequency_cm-1": 21, "speed_km_per_s": 1.9, "lifetime_ps": 19, "percent_of_heat": 1.2}, {"branch": 3, "at": "q = (1/7, 0, 1/11)", "equivalent_wavevectors": 4, "frequency_cm-1": 29, "speed_km_per_s": 3.2, "lifetime_ps": 10, "percent_of_heat": 1.1}, {"branch": 2, "at": "q = (1/7, 0, 1/11)", "equivalent_wavevectors": 4, "frequency_cm-1": 15, "speed_km_per_s": 1.8, "lifetime_ps": 31, "percent_of_heat": 1.0}, {"branch": 2, "at": "q = (1/7, 1/13, 2/11)", "equivalent_wavevectors": 8, "frequency_cm-1": 26, "speed_km_per_s": 2.2, "lifetime_ps": 14, "percent_of_heat": 1.0}, {"branch": 2, "at": "q = (1/7, 2/13, 1/11)", "equivalent_wavevectors": 8, "frequency_cm-1": 26, "speed_km_per_s": 2.2, "lifetime_ps": 14, "percent_of_heat": 0.9}], "heat_capacity_weighted_anharmonic_linewidth_percent_of_frequency": 5.9, "cubic_forces_at_classical_thermal_displacements_percent_of_harmonic": 19, "four_phonon_percent_of_heat_carrying_phonons_scattering": 24, "tunnelling_percent_of_conductivity": 8}, "ground_state": {"method": "r²SCAN+rVV10", "program": "dft", "energy_above_hull_meV_per_atom": 124, "magnetic_order": "none"}, "notes_on_the_results": {"notes": ["The isotopes' scattering is by Tamura's formula, with each atom's density of modes from our own sum over 33,333 wavevectors, in place of phono3py's widths.", "The four-phonon rates are our own sum of the golden rule. Beside the quartic constants, their amplitude has the cubic ones in second order, which cancel much of the quartic term where stiff bonds swing.", "Resonances, which the three-phonon rates already count, are subtracted from the four-phonon ones, and a rate that then falls below zero is set to zero.", "The conductivity would be 35% higher without four-phonon scattering, and unchanged in the relaxation-time approximation.", "Our own correction for the longest sound waves, which phono3py's mesh samples poorly, gives 6% of the conductivity.", "The grains' walls are taken to scatter every phonon. The conductivity in grains includes 0.15 W/(m K) of tunnelling, which was calculated again with the walls' scattering added to the modes' widths. The values by axis within one grain include tunnelling.", "Tunnelling isn't calculated again for the mean values without four-phonon scattering and with one isotope of each element, but is held at 0.15 W/(m K).", "By the fitted force constants, the lowest optical mode at Γ is 45 cm⁻¹, moving the atoms mostly along b, with 100% of its kinetic energy on Hg; and the lowest mode of the waves that double the cell, at q = (0, 0, 1/2), is 21 cm⁻¹, moving the atoms mostly along a, with 89% of its kinetic energy on Hg. Under 40 cm⁻¹ the fit can be off by tens of cm⁻¹, and can hide a weak instability. A mode can be low because its atoms are heavy, so these shares needn't show which atom is held most loosely.", "At 300 K its phonons are strongly damped. Heat then also shifts their frequencies, which is left out, and can change the value by a third or more.", "A separate calculation of its harmonic spectrum, by frozen waves, found no imaginary mode at its own wavevectors."]}, "run_times": {"this_property": ["Drawing of randomly displaced supercells: 2 s on 4 vCPUs (AMD EPYC).", "r²SCAN+rVV10 single point, 54 runs: from 7 s (30 atoms, 6 k-points) to 17 s (50 atoms, 4 k-points) on 4 vCPUs (AMD EPYC), summing to 11 min.", "r²SCAN+rVV10 single point, 78 runs: from 4 s (40 atoms, 2×2×2 k-mesh) to 16 s (50 atoms, 6 k-points) on 16 vCPUs, summing to 11 min.", "r²SCAN DFPT permittivity and Born charges with their ground state (10 atoms, 72 k-points, further k-points of its own for the field's response): 12 s on 16 vCPUs (AMD EPYC).", "phono3py and our own script, phonon Boltzmann transport with three-phonon scattering and randomly sampled four-phonon processes, after a fit of force constants to given forces (10 atoms, 1,001 three-phonon q-points): 20 min on 16 vCPUs (AMD EPYC).", "Together these used 9.0 vCPU-hours."]}}